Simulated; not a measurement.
{"formula": "MnPdAs6", "space_group": "C2/m", "property": "relaxed structure and formation energy", "method": {"name": "r²SCAN", "program": "dft", "known_error": "On magnetic metals in our tests, it missed measured formation enthalpies by 0.08 eV per atom and volumes by 2% on average. Its competing phases and elements may have used any of our builds. Put on one zero, their energies agreed within 0.13 meV per atom in nine of ten, but about one magnetic run in fifty ended in another state."}, "notes": ["A learned potential took the relaxation's first steps, and DFT finished it. No distortion of lower symmetry was looked for, except any that an order of spins or orbitals brings, so the crystal may be unstable against one.", "The hull is built from a list of measured and predicted phases of these elements, in the same method. Most of those were relaxed by a learned potential and then loosely by DFT, which in a few left the potential's cell as it was.", "In our tests the cohesive energies of 22 transition metals missed by 0.4 eV per atom on average, and a compound carries its elements' errors in proportion.", "The states at the Fermi level are averaged over about 0.1 eV.", "A label such as As1 counts that element's sites, in the structure's order.", "Our list of phases has no other structure of this formula, so none was compared.", "r²SCAN can give a metal moments that are too large, or that the real one lacks, and can choose the wrong order."], "values": {"formation_energy_eV_per_atom": -0.206, "energy_above_hull_meV_per_atom": 35, "cohesive_energy_eV_per_atom": 3.27, "band_gap_eV": 0.0, "states_at_fermi_level_per_eV_per_atom": 0.41, "unenhanced_sommerfeld_coefficient_mJ_per_K2_per_mol_of_atoms": 0.96, "density_g_per_cm3": 6.38, "volume_Å3_per_atom": 19.87, "magnetic_order": "antiferromagnetic", "kind_of_order_is_decided_in_this_method": true, "net_moment_μB_per_formula_unit": 0.0, "dimensions_of_bonding": 3, "is_polar": false, "nearest_neighbours_Å": {"Mn–As": 2.45, "As–As": 2.49, "Pd–As": 2.5}, "neighbours": {"Mn": "6 As (2 at 2.45, 2 at 2.46 and 2 at 2.47 Å) [MnAs₆ octahedron, angles 83 to 97°]", "Pd": "6 As (2 at 2.50 and 4 at 2.52 Å) [PdAs₆ octahedron, angles 83 to 97°]", "As1": "2 As at 2.49 and 2.56 Å and 2 Pd at 2.50 Å", "As2": "2 Mn at 2.47 Å and 2 As at 2.49 and 2.56 Å", "As3": "1 Mn at 2.45 Å, 2 As at 2.49 and 2.57 Å and 1 Pd at 2.52 Å", "As4": "1 Mn at 2.46 Å, 2 As at 2.49 and 2.56 Å and 1 Pd at 2.52 Å"}, "lowest_mixture_of_other_formulas": [{"formula": "PdAs2", "space_group": "Pa-3", "share_of_atoms": 0.375, "formation_energy_eV_per_atom": -0.345, "structure_is_from": "the Materials Project"}, {"formula": "As", "share_of_atoms": 0.375}, {"formula": "MnAs", "space_group": "P6_3/mmc", "share_of_atoms": 0.25, "formation_energy_eV_per_atom": -0.446, "structure_is_from": "the Materials Project"}], "energy_above_that_mixture_meV_per_atom": 35}, "structure": {"cell": {"a": 12.153, "b": 8.597, "c": 8.597, "beta": 134.93}, "sites": [["Mn", "4e", 0.25, 0.25, 0], ["Pd", "4f", 0.25, 0.25, 0.5], ["As", "4i", 0.1459, 0, 0.2888], ["As", "4i", 0.1522, 0, 0.0057], ["As", "8j", 0.0046, 0.3554, 0.8552], ["As", "8j", 0.1447, 0.149, 0.6494]], "relaxed_in": "r²SCAN", "before_relaxation": {"source": "a guess, made by putting other elements into another crystal's structure, and relaxing or resizing it with learned potentials", "space_group": "C2/m", "cell": {"a": 11.989, "b": 8.515, "c": 8.52, "beta": 134.71}, "sites": [["Mn", "4e", 0.25, 0.25, 0], ["Pd", "4f", 0.25, 0.25, 0.5], ["As", "4i", 0.1452, 0, 0.2876], ["As", "4i", 0.1577, 0, 0.0093], ["As", "8j", 0.0083, 0.3545, 0.8572], ["As", "8j", 0.1455, 0.1514, 0.6541]]}}, "notes_on_the_results": {"notes": ["Through its 6 As, Mn shares corners with 2 Mn (Mn–As–Mn 121°) and 4 Pd. Through its 6 As, Pd shares corners with 4 Mn and 2 Pd (Pd–As–Pd 118°).", "The formation energy is relative to antiferromagnetic δ-Mn (lower in r²SCAN than its usual form), fcc Pd (ferromagnetic in r²SCAN, unlike the real metal; the moments lower that metal by about 10 meV per Pd atom) and black As (not its usual form).", "The relaxed crystal is itself among the listed phases, one built by analogy with a form of FePdAs₆."]}, "run_times": {"relaxation_and_ground_state": ["The learned potential PET-OMat, first guess at the structure, which DFT may not use (16 atoms): 10 s on 4 vCPUs (AMD EPYC).", "r²SCAN single point, 3 runs (16 atoms): from 21 s (3×3×3 k-mesh, spin-polarised) to 27 s (32 k-points, spin-polarised) on 4 vCPUs (AMD EPYC), summing to 72 s.", "r²SCAN single point, 23 runs (spin-polarised): from 12 s (16 atoms, 105 k-points, light settings) to 77 s (16 atoms, 256 k-points) on 16 vCPUs (AMD EPYC), summing to 11 min.", "r²SCAN relaxation, 5 runs (16 atoms, spin-polarised): from 35 s (108 k-points, 5 steps) to 91 s (105 k-points, 9 steps) on 16 vCPUs (AMD EPYC), summing to 4.2 min.", "r²SCAN single point with band energies (16 atoms, 256 k-points, bands at 435 k-points, spin-polarised): 3.8 min on 16 vCPUs (Intel Xeon).", "Together these used 5.2 vCPU-hours."]}}